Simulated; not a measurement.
{"formula": "La2Au4InAl3", "space_group": "P-4m2", "property": "electric field gradients and quadrupole couplings", "method": {"name": "r²SCAN", "program": "dft", "known_error": "These runs use's own PAW data, which differ from the ground state's."}, "notes": ["The gradients are for atoms at rest. Vzz is the tensor's principal value of largest size. A coupling is the size of eQVzz/h, for the isotope's tabulated quadrupole moment Q (Stone, IAEA, INDC(NDS)-0833, 2021). A site's number counts its element's sites in the structure's order.", "Spin–orbit coupling is left out, which can move the gradients at and beside Au and In. In our tests it moved some heavy elements' by next to nothing, and Bi's in Bi₂Se₃ by over half.", "At La, In, Al1 and Al2, a coarser mesh of k-points may change the gradient by up to a quarter, or by 0.04 × 10²¹ V/m² where it is small."], "caution": "Some of these results are doubtful; see the notes after them.", "structure": {"cell": {"a": 4.501, "c": 10.677}, "sites": [["La", "2g", 0, 0.5, 0.244], ["Au", "1a", 0, 0, 0], ["Au", "1b", 0.5, 0.5, 0], ["Au", "2g", 0, 0.5, 0.6437], ["In", "1c", 0.5, 0.5, 0.5], ["Al", "1d", 0, 0, 0.5], ["Al", "2g", 0, 0.5, 0.8786]], "relaxed_in": "r²SCAN", "starting_structure": "a calculated one from the Alexandria database"}, "values": {"sites": {"La": {"Vzz_1e21_V_per_m2": 6.18, "asymmetry": 0.12, "isotope": "139La", "quadrupole_coupling_size_MHz": 30.8, "highest_NQR_line_MHz": 6.59}, "Au1": {"Vzz_1e21_V_per_m2": -9.49, "asymmetry": 0.0, "Vzz_axis": "along c", "isotope": "197Au", "quadrupole_coupling_size_MHz": 126, "highest_NQR_line_MHz": 62.8}, "Au2": {"Vzz_1e21_V_per_m2": -9.3, "asymmetry": 0.0, "Vzz_axis": "along c", "isotope": "197Au", "quadrupole_coupling_size_MHz": 123, "highest_NQR_line_MHz": 61.5}, "Au3": {"Vzz_1e21_V_per_m2": 2.91, "asymmetry": 0.19, "Vzz_axis": "along c (towards a neighbouring Al)", "isotope": "197Au", "quadrupole_coupling_size_MHz": 38.5, "highest_NQR_line_MHz": 19.4}, "In": {"Vzz_1e21_V_per_m2": -4.06, "asymmetry": 0.0, "isotope": "115In", "quadrupole_coupling_size_MHz": 75.7, "highest_NQR_line_MHz": 12.6}, "Al1": {"Vzz_1e21_V_per_m2": -1.0, "asymmetry": 0.0, "isotope": "27Al", "quadrupole_coupling_size_MHz": 3.56, "highest_NQR_line_MHz": 1.07}, "Al2": {"Vzz_1e21_V_per_m2": -0.17, "asymmetry": 0.16, "isotope": "27Al", "quadrupole_coupling_size_MHz": 0.596, "highest_NQR_line_MHz": 0.178}}}, "ground_state": {"method": "r²SCAN", "program": "dft", "energy_above_hull_meV_per_atom": 20, "magnetic_order": "none"}, "notes_on_the_results": {"notes": ["At Au3, a coarser mesh of k-points changes the gradient by 19%.", "By Löwdin's projections in the DFT code, Au1's d orbitals hold 9.59 electrons, and dxy + dx²−y² − (dxz + dyz)/2 − dz² is +0.01, with z along the axis of Vzz; Au2's d orbitals hold 9.59 electrons, and dxy + dx²−y² − (dxz + dyz)/2 − dz² is +0.02, with z along the axis of Vzz; Au3's d orbitals hold 9.55 electrons, and dxy + dx²−y² − (dxz + dyz)/2 − dz² is 0.00, with z along the axis of Vzz. These counts move charge from anions to cations, so they compare only between sites with like neighbours, and to about 0.03 electron. A positive imbalance makes Vzz more positive, but uneven p orbitals, which aren't counted, often outweigh it.", "The gradient at Au1, Au2 and Au3 is less sure than the known error says. Those of linear gold(I) were 11 to 38% too small, and those of square-planar gold(III) up to 1.9 mm/s off, most of all where the measured one is near zero."]}, "run_times": {"this_property": ["r²SCAN single point with electric field gradients (10 atoms, 1,960 k-points): 2.2 min on 4 vCPUs (Intel Xeon).", "r²SCAN single point with electric field gradients on a coarser k-mesh as a check (10 atoms, 800 k-points): 84 s on 4 vCPUs (Intel Xeon).", "r²SCAN single point (10 atoms, 384 k-points): 36 s on 4 vCPUs (AMD EPYC).", "Together these used 17 vCPU-minutes."]}}